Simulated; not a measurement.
{"reaction": "MoF6 + H2 → MoHF5 + HF", "what": "Exchange of F in molybdenum hexafluoride with H2, in the gas", "about": "Each species is calculated as one uncharged molecule in vacuum, in its lowest form found, whatever its form in a real solid, liquid or vapour. Molecules are chosen to fill series, and some have never been made.", "series": ["Exchange of F in MF6 with H2, in the gas", "Exchange of X in MoX6 with H2, in the gas", "Exchange of F in MoF6 with a co-reactant, in the gas"], "method": {"program": "The DFT code, in Gaussian basis sets, with all electrons and scalar relativity (X2C).", "structures": "Shapes, conformers and spins were searched with the learned potential OrbMol-v2. The lowest few of each spin were then relaxed in PBE0-D3(BJ), which also gave the harmonic vibrations. That used x2c-TZVPPall on C and H, and the energies' basis on other atoms.", "energies": "Single points on those structures, each with a search for lower electronic states, in x2c-TZVPPall (quadruple zeta from K on) with added diffuse functions, and with no counterpoise correction. Open shells are unrestricted, and so is a singlet where that lowers it. Each species has the spin that is lowest in ωB97M-V, which is the main method. ωB97M(2) is a double hybrid.", "CCSD(T)": "On restricted Hartree–Fock orbitals, in x2c-TZVPPall, plus MP2's change on going to x2c-QZVPPall with added diffuse functions. Hf to Hg instead have cc-pwCVTZ-PP and cc-pwCVQZ-PP, with core potentials. The valence is correlated, with any shells just under it, and the rest is frozen. It isn't extrapolated to a complete basis.", "thermal_terms": "An ideal gas at 1 bar, of rigid rotors with PBE0-D3(BJ)'s unscaled harmonic vibrations. The entropy of modes under about 100 cm⁻¹ is damped by Grimme's formula. Only one conformer counts, so entropies and free energies of floppy molecules are rough. All the methods share these terms, and the spin–orbit shift.", "charges_and_bond_orders": "Intrinsic charges and spin populations come from the DFT code's own form of intrinsic atomic orbitals, and bond orders are Wiberg–Mayer indices in similar orbitals.", "spin_orbit_coupling": "Its shift is that of self-consistent two-component PBE0, in a triple-zeta basis with spin–orbit core potentials on heavy atoms. A light degenerate radical has its first-order lowering instead, and a free F, Cl or Br atom has its hydride's shift plus that lowering (an atom's from the DFT code's built-in PBE atom)."}, "check_against_measurements": "This reaction counts as unchecked, as the check had too few cases like it. On 30 measured exchange enthalpies (nearly all the mean, per ligand, of replacing all of a centre's halides, methyls or hydrides with HF or water), ωB97M-V is off by a mean of 5 kJ/mol (11%), and passes the marks that were set beforehand.", "check_of_the_search": "Of 139 random reactions that were searched again, with 2.5 times the effort and other random starts, 0 of 263 species and 2 of 32 saddles came out over 4 kJ/mol lower. The largest fall in a barrier was 41 kJ/mol (13%). The reaction enthalpies moved by a mean of 0.1 kJ/mol (0.04%). That leaves out 1 whose repeat hadn't ended.", "products_less_reactants": {"enthalpy_at_298_K_kJ_per_mol": {"ωB97M-V": 104.7, "PBE0-D3(BJ)": 102.9, "r²SCAN-D4": 135.1, "ωB97M(2)": 118.5, "CCSD(T)": 98.5}, "agreement": "The 5 values agree on its sign. They span 37 kJ/mol, or 35% of ωB97M-V's.", "its_parts_kJ_per_mol": {"ωB97M-V electronic energy": 93.3, "spin–orbit shift": -0.2, "PBE0-D3(BJ) zero-point energy": 14.8, "heating to 298 K": -3.2}, "PBE0-D3(BJ)_entropy_at_298_K_J_per_mol_K": 45, "ωB97M-V_Gibbs_energy_at_1_bar_kJ_per_mol": {"298 K": 91, "500 K": 83, "700 K": 75}, "D3(BJ)_dispersion's_part_of_PBE0's_value_kJ_per_mol": 0.6}, "barrier": {"path": "One step, in the reactant's spin, in which one molecule of the co-reactant binds to the centre, and passes a hydrogen to the leaving ligand's donor atom. No other mechanism was searched, and one may be faster.", "search": "It's the lowest found in 16 tries with the learned potential OrbMol-v2, refined in PBE0-D3(BJ). It was followed downhill to both sides in PBE0-D3(BJ) too.", "check_against_measurements": "This kind of step is unchecked, as the check had no such case. A check on 9 measured activation energies (of β-hydride elimination from alkyls of B, Al and Ga, and of the decay of SiH4, Si2H6 and GeH4) missed its marks, as only 5 gave a saddle in PBE0. With ωB97M-V added for such saddles, 9 of the same cases give one, and ωB97M-V is off by a mean of 10 kJ/mol (6.3%), and most on Si2H6, whose saddle lies under its products. Its changes between like molecules are 83% off, and too few are clear for a verdict.", "from_the_separate_reactants_to_the_saddle_without_tunnelling": {"enthalpy_at_298_K_kJ_per_mol": {"ωB97M-V": 168.8, "PBE0-D3(BJ)": 157.9, "r²SCAN-D4": 159.3, "ωB97M(2)": 175.1, "CCSD(T)": 171.1}, "agreement": "The 5 values agree on its sign. They span 17 kJ/mol, or 10% of ωB97M-V's.", "its_parts_kJ_per_mol": {"ωB97M-V electronic energy": 163.0, "spin–orbit shift": -0.1, "PBE0-D3(BJ) zero-point energy": 14.7, "heating to 298 K": -8.9}, "PBE0-D3(BJ)_entropy_at_298_K_J_per_mol_K": -103, "ωB97M-V_Gibbs_energy_at_1_bar_kJ_per_mol": {"298 K": 199, "500 K": 221, "700 K": 244}, "D3(BJ)_dispersion's_part_of_PBE0's_value_kJ_per_mol": -2.8}, "saddle_in_PBE0-D3(BJ)": {"imaginary_wavenumber_cm⁻¹": 945, "breaking": [{"bond": "H–H", "length_Å": 0.952, "order": 0.42}, {"bond": "Mo–F", "length_Å": 2.107, "order": 0.41}], "forming": [{"bond": "F–H", "length_Å": 1.211, "order": 0.3}, {"bond": "Mo–H", "length_Å": 1.877, "order": 0.4}], "moving_hydrogen's_intrinsic_charge_e": 0.29, "centre's_intrinsic_charge_e": 2.21, "atoms_Å": "Mo 0.000 0.000 0.000; F -1.125 -1.374 -0.350; F 1.409 -0.395 -1.081; F 0.580 1.718 -0.050; F -0.690 0.477 1.643; F 0.948 -1.072 1.127; F -0.628 0.484 -1.952; H -1.646 0.883 -0.184; H -1.421 0.838 -1.108"}}, "rates": {"method": "Transition-state theory for this one path, with no tunnelling or recrossing, for a free precursor molecule in 100 Pa of the co-reactant. It's capped where the step or its reverse would outrun the collisions of hard spheres 5 Å across. It's the forward rate alone, in the high-pressure limit, so a small molecule at a reactor's pressure can be far slower, and a surface far faster. The rates aren't checked against measurements, and an error of 10 kJ/mol changes one 8-fold at 300 °C. The methods share their entropies, whose error can be tenfold too, and isn't in the spread.", "200 °C": {"log10_of_the_rate_per_s": {"ωB97M-V": -14.1, "PBE0-D3(BJ)": -12.9, "r²SCAN-D4": -13.0, "ωB97M(2)": -14.8, "CCSD(T)": -14.3}, "spread_across_methods_in_powers_of_ten": 1.9, "in_ωB97M-V": {"set_by": "the saddle", "ΔH_kJ_per_mol": 166, "log10_of_the_prefactor_of_exp(−ΔH/RT)_per_s": 4.2}}, "300 °C": {"log10_of_the_rate_per_s": {"ωB97M-V": -10.8, "PBE0-D3(BJ)": -9.8, "r²SCAN-D4": -10.0, "ωB97M(2)": -11.4, "CCSD(T)": -11.0}, "spread_across_methods_in_powers_of_ten": 1.6, "in_ωB97M-V": {"set_by": "the saddle", "ΔH_kJ_per_mol": 164, "log10_of_the_prefactor_of_exp(−ΔH/RT)_per_s": 4.1}}, "400 °C": {"log10_of_the_rate_per_s": {"ωB97M-V": -8.5, "PBE0-D3(BJ)": -7.7, "r²SCAN-D4": -7.8, "ωB97M(2)": -9.0, "CCSD(T)": -8.7}, "spread_across_methods_in_powers_of_ten": 1.3, "in_ωB97M-V": {"set_by": "the saddle", "ΔH_kJ_per_mol": 163, "log10_of_the_prefactor_of_exp(−ΔH/RT)_per_s": 4.2}}}, "species": [{"species": "MoF6", "name": "molybdenum hexafluoride", "formula": "F6Mo", "spin": "singlet", "starts_relaxed": {"by the learned potential": 16, "by DFT, until clearly higher": 3}, "in_PBE0-D3(BJ)": {"bonds_to_the_centre": [{"ligand": "F", "count": 6, "distances_Å": {"Mo–F": 1.817}, "bond_order": 0.83, "relaxed_force_constant_N_per_m": 484, "ligand's_intrinsic_charge_e": -0.39}], "angles_degrees": {"F–Mo–F": [90, 180]}, "centre's_charge_e": {"intrinsic": 2.35, "Bader": 3.31}, "dipole_moment_D": 0.0, "highest_filled_level_eV": -12.72, "orbital_gap_eV": 7.16, "zero_point_energy_kJ_per_mol": 38.1, "entropy_at_298_K_J_per_mol_K": 349, "strongest_harmonic_infrared_bands_[cm⁻¹,km/mol]": [[258, 94], [747, 1044]], "atoms_Å": "Mo 0.000 0.000 0.000; F -1.235 -1.276 -0.384; F 1.203 -0.845 -1.068; F 1.235 1.276 0.383; F -1.204 0.845 1.067; F 0.571 -0.980 1.419; F -0.572 0.979 -1.420"}}, {"species": "H2", "name": "hydrogen", "formula": "H2", "smiles": "[H][H]", "spin": "singlet"}, {"species": "MoHF5", "name": "pentafluorohydridomolybdenum", "formula": "HF5Mo", "spin": "singlet", "starts_relaxed": {"by the learned potential": 16, "by DFT, until clearly higher": 3}, "in_PBE0-D3(BJ)": {"bonds_to_the_centre": [{"ligand": "H", "count": 1, "distances_Å": {"Mo–H": 1.656}, "bond_order": 0.81, "relaxed_force_constant_N_per_m": 235, "ligand's_intrinsic_charge_e": -0.04}, {"ligand": "F", "count": 5, "distances_Å": {"Mo–F": 1.828}, "bond_order": 0.8, "relaxed_force_constant_N_per_m": 435, "ligand's_intrinsic_charge_e": -0.42}], "angles_degrees": {"F–Mo–F": [81, 82, 86, 93, 129, 143], "F–Mo–H": [73, 78, 130]}, "centre's_charge_e": {"intrinsic": 2.1, "Bader": 2.94}, "dipole_moment_D": 0.8, "highest_filled_level_eV": -10.34, "orbital_gap_eV": 5.38, "zero_point_energy_kJ_per_mol": 54.5, "entropy_at_298_K_J_per_mol_K": 351, "strongest_harmonic_infrared_bands_[cm⁻¹,km/mol]": [[649, 77], [722, 394], [737, 176], [858, 25], [2034, 35]], "atoms_Å": "Mo 0.000 0.000 0.000; H -1.237 0.811 0.744; F 0.506 0.003 -1.756; F 0.603 -1.705 0.268; F 0.644 0.188 1.704; F -1.557 -0.760 -0.569; F 0.552 1.741 -0.136"}}, {"species": "HF", "name": "hydrogen fluoride", "formula": "HF", "smiles": "F", "spin": "singlet"}], "run_times": ["search over shapes, conformers and spins, with the learned potential OrbMol-v2, 4 runs (2 to 7 atoms): 10 to 55 s each on 4 vCPUs (AMD EPYC).", "PBE0-D3(BJ) relaxations and vibrations, in the DFT code, 4 runs (2 to 7 atoms): 3 to 223 s each on 4 vCPUs (AMD EPYC).", "single points in four functionals, with PBE0's charges and bond orders, in the DFT code, 5 runs (2 to 9 atoms): 9 to 63 s each on 4 vCPUs (AMD EPYC).", "PBE0 single points without and with spin–orbit coupling, in the DFT code, 5 runs (2 to 9 atoms): 3 to 13 s each on 4 vCPUs (AMD EPYC).", "CCSD(T) in a triple-zeta basis, and MP2 in a quadruple-zeta one, in the DFT code, 2 runs (7 to 9 atoms): 42 to 68 s each on 16 vCPUs (AMD EPYC).", "CCSD(T) in a triple-zeta basis, and MP2 in a quadruple-zeta one, in the DFT code, 2 runs (2 atoms): 3 s each on 4 vCPUs (AMD EPYC).", "CCSD(T) in a triple-zeta basis, and MP2 in a quadruple-zeta one, in the DFT code (7 atoms): 53 s on 8 vCPUs (AMD EPYC).", "search for the saddle point, with the learned potential OrbMol-v2 (9 atoms): 70 s on 4 vCPUs (AMD EPYC).", "PBE0-D3(BJ) saddle search and vibrations, in the DFT code (9 atoms): 530 s on 4 vCPUs (AMD EPYC)."]}